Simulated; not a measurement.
{"formula": "KAu", "space_group": "Pm-3m", "property": "band gap", "method": {"name": "HSE06, without phonons or spin–orbit coupling, but for the values that name the coupling", "program": "dft", "known_error": "In our tests HSE06 closed several narrow gaps, of up to 0.3 eV, and an optical one of 0.75 eV. A zero can also be false where the real crystal has a lower symmetry."}, "caution": "The crystal's structure or ground state is in some doubt; see the notes after the results.", "values": {"band_gap_eV": 0.0, "band_gap_with_spin_orbit_eV": 0.0}, "structure": {"cell": {"a": 3.925}, "sites": [["K", "1a", 0, 0, 0], ["Au", "1b", 0.5, 0.5, 0.5]], "relaxed_in": "r²SCAN", "starting_structure": "a calculated one, made by putting other elements into a structure from the Materials Project or the Crystallography Open Database and relaxing it with the learned potential PET-OMat"}, "ground_state": {"method": "r²SCAN", "program": "dft", "energy_above_hull_meV_per_atom": 32, "band_gap_eV": 0.0, "band_gap_with_spin_orbit_eV": 0.0, "magnetic_order": "none"}, "notes_on_the_results": {"notes": ["The valence and conduction bands overlap, by at least 0.47 eV.", "When HSE06 is made self-consistent with spin–orbit coupling, any gap is still under 0.05 eV.", "The remaining notes are on the crystal's structure and ground state.", "The crystal lies 32 meV per atom above another structure of this formula, one from Alexandria in space group Cmcm.", "The ground state's bands, in r²SCAN, touch or overlap only slightly, and that functional can close a real gap."]}, "run_times": {"this_property": ["HSE06 single point (2 atoms, 256 k-points): 4 s on 16 vCPUs (AMD EPYC).", "HSE06+SOC single point (2 atoms, 256 k-points): 20 s on 16 vCPUs (Intel Xeon).", "Together these used 6.4 vCPU-minutes."]}}